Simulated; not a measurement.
{"formula": "CaCdPH", "space_group": "P6_3mc", "property": "refractive index and optical absorption", "method": {"name": "r²SCAN by independent particles, moved to HSE06's gap, without excitons, local fields, phonons or spin–orbit coupling", "program": "dft", "known_error": "In our tests on 54 crystals with direct gaps over 1.2 eV, it missed the refractive index measured below the gap by 3% on average, while Abbe numbers were about a quarter too high, and absorption near the edge was often only half the measured."}, "notes": ["The onsets share the error of HSE06's gap. In our tests on 150 semiconductors to which it gave 1 to 4 eV, HSE06 missed the measured gap by 0.3 eV on average, and was up to about 1 eV too narrow in ionic ones.", "The remaining notes are on the crystal's structure and ground state.", "The gap in r²SCAN is typically 20 to 30% too narrow, by our tests."], "values": {"refractive_index_at_long_wavelengths": 2.72, "electronic_permittivity": 7.39, "refractive_index_at_589_nm": 3.03, "refractive_index_at_589_nm_by_polarisation": {"across c": 3.11, "along c": 2.86}, "birefringence_at_long_wavelengths": 0.152, "birefringence_at_589_nm": 0.254, "abbe_number": null, "onset_of_direct_absorption_at_1_per_μm_eV": 2.56, "onset_above_band_gap_eV": 0.69, "onset_of_direct_absorption_at_10_per_μm_eV": 3.2, "direct_absorption_at_589_nm_per_μm": 0, "efficiency_of_an_ideal_solar_cell_0.5_μm_thick_by_direct_absorption_percent": 9.1}, "structure": {"cell": {"a": 4.237, "c": 9.785}, "sites": [["Ca", "2b", "1/3", "2/3", 0], ["Cd", "2a", 0, 0, 0.2471], ["P", "2b", "1/3", "2/3", 0.3287], ["H", "2a", 0, 0, 0.0575]], "relaxed_in": "r²SCAN", "starting_structure": "a calculated one from the Alexandria database"}, "ground_state": {"method": "r²SCAN", "program": "dft", "energy_above_hull_meV_per_atom": 5, "magnetic_order": "none"}, "notes_on_the_results": {"notes": ["Every transition is moved up by 0.36 eV, which makes the least direct gap 2.32 eV, as in HSE06. The band gap in HSE06 is 1.88 eV, and without phonons nothing is absorbed between the two.", "The transition across r²SCAN's least direct gap, at Γ, is weak: its Kane energy 2|p|²/m is 0.21 eV, as a mean over polarisations (0.00 across c and 0.64 along c). The first transition at that point whose mean Kane energy is 1 eV or more lies 0.25 eV higher.", "Some polarisation reaches 1 per μm at 2.54 eV, and at 3.15 eV all of them do, a spread of 0.61 eV. By axis, it is first reached at 2.54 eV across c and 3.15 eV along c.", "Up to 9 eV, the mean ε₂, smoothed by 0.1 eV, has a peak of 16 at 4.5 eV.", "The mean index rises by 0.3607 from 656 to 486 nm, for an Abbe number of 5.6, which doesn't count, since the crystal absorbs at or near those wavelengths.", "Sunlight (AM1.5G) offers 17.6 mA/cm² above the band gap of 1.88 eV, of which a film 500 nm thick on a mirror, with no reflection at its front, absorbs 6.4 by direct transitions. With only the radiative loss of a perfect absorber with that gap, a film's efficiency would be 9.1%. With so indirect a gap a real film also absorbs with a phonon's help, as silicon does, and could be far more efficient."]}, "run_times": {"this_property": ["HSE06 single point with band energies (8 atoms, 147 k-points, bands at 3 k-points): 35 s on 16 vCPUs (Intel Xeon).", "r²SCAN single point with independent-particle optics (8 atoms, 147 k-points, 77 bands, k·p interpolation between the k-points): 52 s on 4 vCPUs (Intel Xeon).", "r²SCAN single point with independent-particle optics (8 atoms, 147 k-points, 1 k-point for the optics, 24 empty bands): 9 s on 4 vCPUs (Intel Xeon).", "Together these used 13 vCPU-minutes."]}}